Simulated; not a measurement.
{"formula": "Ag8SiS6", "space_group": "Pna2_1", "property": "relaxed structure and ground state", "method": {"name": "r²SCAN+D3", "program": "dft", "in_general": "The crystal is relaxed with density functional theory in a plane-wave PAW code, using r²SCAN+D3, with spin. That is r²SCAN, a meta-GGA functional, with the D3(BJ) correction for dispersion forces. DFT starts from a learned potential's guess (PET-MAD or PET-OMat) where that lies near the starting structure, and from the starting structure too where the guess goes far. A few collinear magnetic orders are tried wherever a moment survives, and the relaxation keeps the starting symmetry unless such an order lowers it. All this is at 0 K, for perfectly ordered crystals, without zero-point energy, spin–orbit coupling or a Hubbard U. D3 adds an attraction between pairs of atoms, whose strength goes by their elements and their numbers of neighbours. It is used with Becke–Johnson damping and without its three-body term. D4 has one, but its pair terms differ too, since they depend on charges and have other fitted numbers. In the binding between layers, chains or molecules, that difference outweighed the triples in about half of 38 crystals that we compared. For some elements the pairs' strength can change abruptly with the number of neighbours, which put steps of up to 75 meV per atom in the energies of their measured crystals as we scaled the cells. Such steps turned up with Cr, Mn, Fe, Co, Ni, Ge, Mo, Tc, Ru, Pd, In, Sn, W, Re, Tl and Pb, though seldom with some of them."}, "structure": {"cell": {"a": 14.971, "b": 7.371, "c": 10.47}, "sites": [["Ag", "4a", 0.0119, 0.013, 0], ["Ag", "4a", 0.0597, 0.2293, 0.2279], ["Ag", "4a", 0.0683, 0.5772, 0.9034], ["Ag", "4a", 0.089, 0.6001, 0.588], ["Ag", "4a", 0.1346, 0.2644, 0.7595], ["Ag", "4a", 0.2211, 1.0041, 0.9687], ["Ag", "4a", 0.2306, 0.8751, 0.5724], ["Ag", "4a", 0.2413, 0.6346, 0.7903], ["Si", "4a", 0.1234, 0.7281, 0.2391], ["S", "4a", 0.0063, 0.7244, 0.1234], ["S", "4a", 0.1147, 0.8371, 0.7561], ["S", "4a", 0.1224, 0.4973, 0.3617], ["S", "4a", 0.1173, 0.274, -0.0032], ["S", "4a", 0.1285, 0.9619, 0.3605], ["S", "4a", 0.2355, 0.7276, 0.1151]], "relaxed_in": "r²SCAN+D3", "starting_structure": "a measured one from the Crystallography Open Database", "before_relaxation": {"space_group": "Pna2_1", "cell": {"a": 15.024, "b": 7.428, "c": 10.533}, "sites": [["Ag", "4a", 0.0158, 0.0078, 0], ["Ag", "4a", 0.0637, 0.2269, 0.2363], ["Ag", "4a", 0.0714, 0.5629, 0.9174], ["Ag", "4a", 0.0784, 0.5937, 0.5898], ["Ag", "4a", 0.1269, 0.2193, 0.7771], ["Ag", "4a", 0.2237, 0.9933, 0.9751], ["Ag", "4a", 0.2279, 0.8862, 0.5801], ["Ag", "4a", 0.2399, 0.6138, 0.7905], ["Si", "4a", 0.1235, 0.7294, 0.2498], ["S", "4a", 0.01, 0.7291, 0.1302], ["S", "4a", 0.114, 0.811, 0.7609], ["S", "4a", 0.1222, 0.4943, 0.3654], ["S", "4a", 0.1227, 0.2663, 0.0009], ["S", "4a", 0.1277, 0.9569, 0.3667], ["S", "4a", 0.2358, 0.7335, 0.1281]]}}, "values": {"volume_Å3_per_atom": 19.25, "density_g_per_cm3": 6.23, "formation_energy_eV_per_atom": -0.29, "band_gap_eV": 1.07, "least_direct_gap_eV": 1.07, "magnetic_order": "none"}, "measured": ["Measured at an unlisted temperature: a = 15.024 Å, b = 7.428 Å and c = 10.533 Å (Zeitschrift für Naturforschung B 32, 373, 1977; COD 7209375). The relaxed volume is 1.7% smaller. In the measured cell, the relaxed fractional coordinates put the farthest atom 0.37 Å from its measured place. One Ag atom's 2 nearest Ag in the measured crystal lie at a mean of 3.07 Å, and in the relaxed one the same atoms lie at a mean of 2.92 Å. Either the calculation or the measurement may be at fault, since published coordinates are often much less sure than the cell."], "notes_on_the_results": {"notes": ["Relaxed Ag₈SiS₆: space group Pna2_1, 60 atoms in the primitive cell, 19.25 Å³ per atom, 6.23 g/cm³", "Neighbours: Ag1 has 4 S (2 at 2.49, 1 at 2.57 and 1 at 3.25 Å) and 2 Ag at 2.96 and 3.15 Å [AgS₄, with angles of 88 to 134°; 1 more S at 3.46 Å]. Ag2 has 4 S at 2.59 to 2.67 Å and 4 Ag at 2.95 to 3.13 Å [AgS₄ tetrahedron, angles 98 to 117°]. Ag3 has 4 S at 2.55 to 2.94 Å and 3 Ag (1 at 2.88, 1 at 2.93 and 1 at 3.01 Å) [AgS₄, with angles of 82 to 144°; 1 more S at 3.52 Å]. Ag4 has 3 S (1 at 2.51, 1 at 2.54 and 1 at 2.81 Å) and 5 Ag at 2.94 to 3.18 Å [1 more S at 3.36 Å]. Ag5 and Ag6 have 4 S (3 at 2.48 to 2.60 and 1 at 3.00 to 3.16 Å) and 4 Ag at 2.93 to 3.19 Å. Ag7 has 4 S at 2.52 to 2.77 Å and 3 Ag (1 at 2.89, 1 at 2.94 and 1 at 3.03 Å) [AgS₄, with angles of 91 to 143°]. Ag8 has 2 S at 2.44 Å (170° apart) and 5 Ag at 2.88 to 3.18 Å. Si has 4 S (1 at 2.12, 2 at 2.13 and 1 at 2.14 Å) [SiS₄ tetrahedron]. S1 and S5 have 1 Si at 2.13 to 2.14 Å and 4 Ag at 2.44 to 2.81 Å. S2 has 8 Ag (5 at 2.44 to 2.67 and 3 at 3.00 to 3.25 Å). S3 has 1 Si at 2.13 Å and 4 Ag (1 at 2.54, 2 at 2.60 and 1 at 2.94 Å). S4 has 6 Ag at 2.49 to 2.59 Å. S6 has 1 Si at 2.12 Å and 3 Ag (1 at 2.48, 1 at 2.56 and 1 at 2.68 Å). The shortest Ag–Si distance is 3.64 Å.", "DFT ends in this structure both from the starting structure and from a learned potential's guess.", "Formation energy: −0.290 eV per atom, from fcc Ag (space group Fm-3m), Si (space group Fd-3m) and orthorhombic S₈ (space group Fddd).", "Magnetism: no moments survive from a start with parallel spins.", "Band gap (r²SCAN+D3): 1.07 eV, direct, at Γ."]}, "run_times": {"this_calculation": ["The learned potential PET-MAD, first guess at the structure, which DFT may not use (60 atoms): 17 s on 4 vCPUs (Intel Xeon).", "r²SCAN+D3 single point, 3 runs (60 atoms): from 51 s (12 k-points, spin-polarised) to 57 s (36 k-points) on 16 vCPUs (AMD EPYC), summing to 2.8 min.", "r²SCAN+D3 relaxation, 2 runs (60 atoms): 38 s (8 k-points, 6 steps) and 62 s (12 k-points, 7 steps) on 16 vCPUs (AMD EPYC).", "r²SCAN+D3 single point with band energies, 2 runs (60 atoms, 12 k-points): 27 s (bands at 4 k-points) and 83 s (bands at 28 k-points) on 16 vCPUs.", "s-dftd3, D3 dispersion energies at several volumes (60 atoms): 1 s on 4 vCPUs (Intel Xeon).", "Together these used 1.7 vCPU-hours."]}}